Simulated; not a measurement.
{"formula": "Li3TiV3O8", "space_group": "C2/m", "property": "magnetic ground state among collinear orders", "method": {"name": "r²SCAN+U (U = 1.4 eV on Ti and 1 eV on V)", "program": "dft", "known_error": "On oxides and halides with a U in our tests, it told rightly whether a magnet has a net moment or is an antiferromagnet in 158 of 184, missed measured ordered moments by 0.3 μB on average, and gave an order to 10 of 11 that really have none. Its competing phases and elements may have used any of our builds. Put on one zero, their energies agreed within 0.13 meV per atom in nine of ten, but about one magnetic run in fifty ended in another state."}, "notes": ["The moments are spins alone, and a site's is that within a sphere whose radius is about 0.4 of its atom's shortest bond.", "A label such as V2 counts that element's sites, in the structure's order.", "In our tests on oxides, the gap in r²SCAN with a U missed measured ones by 0.5 eV on average, and was about as often too wide as too narrow.", "With a U, an order of the d orbitals can distort a crystal far more than it really does."], "caution": "Some of these results are doubtful; see the notes after them.", "values": {"magnetic_order": "ferrimagnetic", "kind_of_order_is_decided_in_this_method": false, "net_moment_μB_per_formula_unit": 2.0, "magnetisation_T": 0.16, "site_moments_μB": {"V2": 1.5, "V1": -1.49}, "list_of_orders": [{"order": "spins opposed in 2/3 of the V–V pairs at 2.94 Å, 2/3 at 5.10 Å and 1/3 at 5.15 Å", "energy_meV_per_magnetic_atom": -8.9}, {"order": "the ground state's order (spins opposed in 2/3 of the V–V pairs at 2.94 Å, 2/3 at 5.10 Å and 2/3 at 5.15 Å)", "energy_meV_per_magnetic_atom": -8.9}, {"order": "spins opposed in 2/3 of the V–V pairs at 2.94 Å, 1/3 at 5.10 Å and 2/3 at 5.15 Å", "energy_meV_per_magnetic_atom": -7.5}, {"order": "spins opposed in 2/3 of the V–V pairs at 2.94 Å, 1/3 at 5.10 Å and 1/3 at 5.15 Å", "energy_meV_per_magnetic_atom": -7.5}, {"order": "parallel spins", "energy_meV_per_magnetic_atom": 0}]}, "structure": {"cell": {"a": 10.249, "b": 5.852, "c": 5.905, "beta": 124.61}, "sites": [["Li", "2a", 0, 0, 0], ["Li", "4e", 0.25, 0.25, 0], ["Ti", "2c", 0, 0, 0.5], ["V", "2d", 0, 0.5, 0.5], ["V", "4f", 0.25, 0.25, 0.5], ["O", "4i", 0.2333, 0, 0.7171], ["O", "4i", 0.2529, 0, 0.2696], ["O", "8j", 0.0052, 0.2434, 0.2807]], "relaxed_in": "r²SCAN+U (U = 1.4 eV on Ti and 1 eV on V)", "starting_structure": "a calculated one from the Materials Project"}, "ground_state": {"method": "r²SCAN+U", "program": "dft", "energy_above_hull_meV_per_atom": 37}, "notes_on_the_results": {"notes": ["By their coarse meshes of k-points, the list's energies can be several meV off.", "The crystal's structure is within 0.1 Å of space group R-3m.", "The crystal's relaxation began in space group R-3m with 15 atoms in the primitive cell, and didn't keep that symmetry.", "The magnetic order is undecided, since the lowest states are too close to rank with confidence. One of them has opposed spins and no net moment, and the values are for another. Spins are parallel out to 2.93 Å, and opposed in all of the V1–V2 pairs at 2.95 Å.", "No state is clearly lower than this one, of those found from eight collinear starts. The list's distances and energies, per V, are from rougher runs with fewer k-points, on the structure relaxed from parallel spins. With the two compared states relaxed and with the full k-points, this state lies 26 meV per V below parallel spins. The gap depends on the order: in r²SCAN+U and on the same k-points, another state, with opposed spins and no net moment, has a gap that is 0.07 eV wider. The list leaves out further states, from −5.7 up.", "This order ends lower than in the list, after a relaxation that shifts atoms by up to 0.04 Å.", "The electrons with a U may settle in several states, and this is the lowest that a search found in this cell. The orbitals with a U have less symmetry than the starting structure, and the atoms were free to follow."]}}